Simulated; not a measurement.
{"formula": "Li4FeCr3O8", "space_group": "C2/m", "property": "effective masses", "method": {"name": "r²SCAN+U without spin–orbit coupling or phonons, as the bare bands' conductivity masses, averaged over each edge's carriers at 300 K", "program": "The DFT code and BoltzTraP2 26.3.1"}, "notes": ["A carrier's mass is the harmonic mean over directions.", "The distance to the next band is the least at one k-point, among the states within 0.1 eV of the edge.", "The masses are averaged over magnetic domains.", "The moments are held in their order, which a real crystal may have lost at 300 K. Another order, even of nearly the same energy, can halve or double a heavy mass.", "Values are capped at 50 mₑ. A heavier mass is only rough, and the interpolation's noise can make it far too light.", "The calculated cell is nearly 8 copies of a smaller one. That folds the bands, so the next band can be the same one, brought from another wavevector.", "These masses can depend strongly on the U, and with the same U two codes differed by a quarter in one of our tests. Real carriers in such a crystal may hop as small polarons, which are left out.", "The remaining notes are on the crystal's structure and ground state.", "In our tests on oxides, the gap in r²SCAN with a U missed measured ones by 0.5 eV on average, and was about as often too wide as too narrow.", "r²SCAN+U can choose the wrong magnetic order, or give one to a crystal that really has none."], "caution": "Some of these results are doubtful; see the notes after them.", "values": {"electron_mass_mₑ": "over 50", "electron_masses_by_direction_mₑ": {"at 12° from a": "over 50", "at 12° from the normal to the ab plane": "over 50", "along b": "over 50"}, "electron_density_of_states_mass_mₑ": 41, "effective_density_of_conduction_states_at_300_K_per_cm3": 6.5e+21, "distance_to_the_next_conduction_band_of_its_spin_eV": 0.0, "hole_mass_mₑ": 13, "hole_masses_by_direction_mₑ": {"at 16° from [10−1]": 6.5, "at 23° from [101]": 25, "along b": 29}, "hole_density_of_states_mass_mₑ": 9.9, "effective_density_of_valence_states_at_300_K_per_cm3": 7.8e+20, "distance_to_the_next_valence_band_of_its_spin_eV": 0.05}, "structure": {"cell": {"a": 10.169, "b": 5.833, "c": 5.048, "beta": 109.33}, "sites": [["Li", "4e", 0.25, 0.25, 0], ["Li", "4i", 0.2503, 0, 0.5032], ["Fe", "2a", 0, 0, 0], ["Cr", "2b", 0, 0.5, 0], ["Cr", "4h", 0, 0.252, 0.5], ["O", "4i", 0.1134, 0, 0.7359], ["O", "4i", 0.3865, 0, 0.2558], ["O", "8j", 0.114, 0.2537, 0.2447]], "relaxed_in": "r²SCAN+U (U = 2.5 eV on Fe and 1 eV on Cr)", "starting_structure": "a calculated one from the Materials Project"}, "ground_state": {"method": "r²SCAN+U", "program": "dft", "energy_above_hull_meV_per_atom": 7, "magnetic_order": "antiferromagnetic"}, "notes_on_the_results": {"notes": ["Electrons: 83 mₑ at 12° from a, 110 at 12° from the normal to the ab plane and 200 along b, with a harmonic mean of 110. Their density-of-states mass, with all bands and valleys, is 40.8 mₑ. At the edge's own wavevector, the next band of its spin lies 0.05 eV higher. Among the states within 0.1 eV of the edge, that vertical distance falls to zero.", "The remaining notes are on the crystal's structure and ground state.", "A non-collinear magnetic order, of which none was calculated, is likely to be lower.", "In its magnetic order, a distortion shifts atoms by up to 0.02 Å, which is averaged out in the structure that is given."], "on_the_method": {"known_error": "We have no test on magnets or on bands as narrow as its electrons' and holes', whose masses depend strongly on the functional and the U, and whose real carriers often hop as small polarons."}}, "run_times": {"this_property": ["r²SCAN+U single point with band energies, 5 runs (32 atoms, 192 k-points, spin-polarised): from 43 s (bands at 1 k-point) to 6.2 min (bands at 320 k-points) on 16 vCPUs, summing to 16 min.", "BoltzTraP2, band interpolation and Boltzmann transport (32 atoms, 18 bands, 263 irreducible k-points): 6 s on 4 vCPUs (AMD EPYC).", "Together these used 4.3 vCPU-hours."]}}